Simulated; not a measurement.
{"formula": "C8H5ClN2O2", "space_group": "P2_1/c", "property": "Bader charges", "method": {"name": "r²SCAN+rVV10, with Bader's analysis of the density", "program": "our DFT code", "known_error": "In our tests on over 100 crystals, our DFT code's and VASP's mean charges of an element differed by 0.01 e in the median, and by about 0.3 e at most, in perchlorates, where our DFT code's match a calculation with all the electrons."}, "notes": ["Sites are numbered by element in the order of the structure's list, and are given only where an element's atoms differ by 0.05 e or more.", "A Bader charge is not an oxidation state: in a salt it's usually smaller, and in an alloy it also counts how the atoms share the space.", "Our own script averages the atoms' charges, and gives any maximum of the density on a bond between two like atoms of a non-metal or metalloid to those atoms.", "The remaining notes are on the crystal's structure and ground state.", "In a crystal of molecules, the gap in r²SCAN+rVV10 was typically 35 to 45% narrower than by G₀W₀ in our tests."], "structure": {"cell": {"a": 7.189, "b": 7.433, "c": 14.144, "beta": 93.24}, "sites": [["C", "4e", 0.0884, 0.2131, 0.4288], ["C", "4e", 0.1448, 0.1042, 0.8984], ["C", "4e", 0.2252, 0.1423, 0.0556], ["C", "4e", 0.2297, 0.0158, 0.9814], ["C", "4e", 0.2954, 0.1042, 0.1462], ["C", "4e", 0.305, 0.6542, 0.4979], ["C", "4e", 0.3703, 0.5668, 0.6627], ["C", "4e", 0.3742, 0.6914, 0.5897], ["H", "4e", 0.0906, 0.6326, 0.2281], ["H", "4e", 0.1024, 0.0932, 0.5631], ["H", "4e", 0.2875, 0.2004, 0.2034], ["H", "4e", 0.3085, 0.7535, 0.4422], ["H", "4e", 0.4246, 0.6039, 0.7328], ["O", "4e", 0.0058, 0.0955, 0.3805], ["O", "4e", 0.1447, 0.616, 0.294], ["N", "4e", 0.1019, 0.0564, 0.8123], ["N", "4e", 0.1396, 0.1998, 0.5221], ["Cl", "4e", 0.4696, 0.5974, 0.1145]], "relaxed_in": "r²SCAN+rVV10", "starting_structure": "a measured one from the Crystallography Open Database"}, "values": {"mean_charges_e": {"C": 0.33, "H": 0.29, "O": -0.99, "N": -0.95, "Cl": -0.26}, "charges_of_unlike_sites_e": {"C1": 1.5, "C2": 0.66, "C3": 0.38, "C4": 0.0, "C5": 0.03, "C6": 0.04, "C7": 0.03, "C8": 0.05, "H1": 0.65, "H2": 0.53, "H3": 0.09, "H4": 0.11, "H5": 0.08, "O1": -1.25, "O2": -0.74, "N1": -0.54, "N2": -1.35}, "mean_basin_volumes_Å3": {"C": 8.9, "H": 4.9, "O": 16.8, "N": 14.3, "Cl": 29.0}}, "ground_state": {"method": "r²SCAN+rVV10", "program": "our DFT code", "energy_above_hull_meV_per_atom": 342, "magnetic_order": "none"}, "notes_on_the_results": {"notes": ["The remaining notes are on the crystal's structure and ground state.", "Its volume ends 5% smaller than in the measured structure from which it began. The calculation leaves out thermal and zero-point expansion."]}, "run_times": {"this_property": ["Our DFT code, r²SCAN+rVV10 single point with Bader charges (72 atoms, 48 k-points): 1.7 min on 16 vCPUs (Intel Xeon)."]}}